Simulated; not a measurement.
{"formula": "Tl3GaBr6", "space_group": "Cmc2_1", "property": "Bader charges", "method": {"name": "r²SCAN+rVV10, with Bader's analysis of the density", "program": "our DFT code", "known_error": "In our tests on over 100 crystals, our DFT code's and VASP's mean charges of an element differed by 0.01 e in the median, and by about 0.3 e at most, in perchlorates, where our DFT code's match a calculation with all the electrons."}, "notes": ["Sites are numbered by element in the order of the structure's list, and are given only where an element's atoms differ by 0.05 e or more.", "A Bader charge is not an oxidation state: in a salt it's usually smaller, and in an alloy it also counts how the atoms share the space.", "Our own script averages the atoms' charges, and gives any maximum of the density on a bond between two like atoms of a non-metal or metalloid to those atoms.", "The values leave out spin–orbit coupling.", "The remaining notes are on the crystal's structure and ground state.", "Without spin–orbit coupling, the gap in r²SCAN+rVV10 of a halide of Tl or Pb is typically about 10% too narrow."], "caution": "The crystal's structure or ground state is in some doubt; see the notes after the results.", "values": {"mean_charges_e": {"Tl": 0.68, "Ga": 1.4, "Br": -0.58}, "charges_of_unlike_sites_e": {"Br1": -0.54, "Br2": -0.57, "Br3": -0.54, "Br4": -0.63}, "mean_basin_volumes_Å3": {"Tl": 33.7, "Ga": 12.7, "Br": 40.0}}, "structure": {"cell": {"a": 11.559, "b": 16.328, "c": 7.741}, "sites": [["Tl", "4a", 0, 0.0983, 0], ["Tl", "8b", 0.1763, 0.4063, 0.0327], ["Ga", "4a", 0, 0.292, 0.5949], ["Br", "4a", 0, 0.2609, 0.3027], ["Br", "4a", 0, 0.4354, 0.6352], ["Br", "8b", 0.1668, 0.2427, 0.7311], ["Br", "8b", 0.1706, 0.0116, 0.2714]], "relaxed_in": "r²SCAN+rVV10", "starting_structure": "a calculated one from the Alexandria database"}, "ground_state": {"method": "r²SCAN+rVV10", "program": "our DFT code", "energy_above_hull_meV_per_atom": 54, "magnetic_order": "none"}, "notes_on_the_results": {"notes": ["The basins leave out 3% of the cell, where the density is under 0.001 electrons per bohr³.", "The remaining notes are on the crystal's structure and ground state.", "The crystal's relaxation moved far from the starting structure.", "The crystal's strongest bonds, judged by their lengths, formed chains before its relaxation, and now form a three-dimensional network."]}, "run_times": {"this_property": ["Our DFT code, r²SCAN+rVV10 single point with Bader charges (20 atoms, 75 k-points): 37 s on 16 vCPUs (Intel Xeon)."]}}